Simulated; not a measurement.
{"formula": "Nb3Te4", "space_group": "P6_3/m", "property": "electric field gradients and quadrupole couplings", "method": {"name": "r²SCAN+rVV10", "program": "dft", "known_error": "In our tests on 74 crystals, 83 quadrupole couplings of various elements lay typically 10% from the measured ones, and within 25% four times in five, though small ones can be far off."}, "notes": ["The gradients are for atoms at rest. Vzz is the tensor's principal value of largest size. A coupling is the size of eQVzz/h, for the isotope's tabulated quadrupole moment Q (Stone, IAEA, INDC(NDS)-0833, 2021). A site's number counts its element's sites in the structure's order.", "Spin–orbit coupling is left out, which can move the gradients at and beside Te. In our tests it moved some heavy elements' by next to nothing, and Bi's in Bi₂Se₃ by over half."], "caution": "Some of these results are doubtful; see the notes after them.", "structure": {"cell": {"a": 10.732, "c": 3.65}, "sites": [["Nb", "6h", 0.4889, 0.1019, 0.25], ["Te", "2c", "1/3", "2/3", 0.25], ["Te", "6h", 0.3368, 0.2723, 0.25]], "relaxed_in": "r²SCAN+rVV10", "starting_structure": "a measured one from the Crystallography Open Database"}, "values": {"sites": {"Nb": {"Vzz_1e21_V_per_m2": -3.42, "asymmetry": 0.53, "Vzz_axis": "at right angles to c (towards a neighbouring Te)", "isotope": "93Nb", "quadrupole_coupling_size_MHz": 26.5, "highest_NQR_line_MHz": 4.31}, "Te1": {"Vzz_1e21_V_per_m2": 2.89, "asymmetry": 0.0}, "Te2": {"Vzz_1e21_V_per_m2": -6.62, "asymmetry": 0.05}}}, "ground_state": {"method": "r²SCAN+rVV10", "program": "dft", "energy_above_hull_meV_per_atom": 0, "magnetic_order": "none"}, "notes_on_the_results": {"notes": ["By Löwdin's projections, Nb's d orbitals hold 4.42 electrons, and dxy + dx²−y² − (dxz + dyz)/2 − dz² is −0.19, with z along the axis of Vzz. These counts move charge from anions to cations, so they compare only between sites with like neighbours, and to about 0.03 electron. A positive imbalance makes Vzz more positive, but uneven p orbitals, which aren't counted, often outweigh it.", "At Te1 and Te2, a coarser mesh of k-points may change the gradient by up to a quarter, or by 0.04 × 10²¹ V/m² where it is small.", "The remaining notes are on the crystal's structure and ground state.", "Learned potentials relaxed some other structures of this formula and put them higher, and DFT didn't calculate them, so one may still be lower."]}, "run_times": {"this_property": ["r²SCAN+rVV10 single point with electric field gradients, 2 runs (14 atoms): 11 s (350 k-points) and 16 s (612 k-points) on 16 vCPUs.", "r²SCAN+rVV10 single point (14 atoms, 350 k-points): 19 s on 16 vCPUs (AMD EPYC).", "Together these used 12 vCPU-minutes."]}}